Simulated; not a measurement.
{"formula": "GaN", "crystal": "GaN", "space_group": "P6_3mc", "property": "how much a point defect lowers the lattice thermal conductivity", "of": {"defect": "Ni on Ga's site", "site": "2b (0.3333, 0.6667, 0)", "charge": -1, "unpaired_electrons": 2, "guest's_distance_from_that_site_in_r²SCAN_Å": 0.06, "masses_amu": {"Ni": 58.7, "Ga": 69.7}, "1e20_per_cm3_as_percent_of_the_atoms": 0.11}, "series": ["Defects on Ga's site in GaN, at a charge of −1, as scatterers of heat", "Ni on Ga's site in GaN, at each charge, as a scatterer of heat", "Ni on Ga's site in different crystals, at a charge of −1, as a scatterer of heat"], "method": {"programs": "VASP 6.6.1 for the forces, phono3py 4.13 for three-phonon scattering and the Boltzmann equation, FourPhonon 1.3 for four-phonon scattering, and our own scripts for the sum over the three lowest branches, isotope scattering (by Tamura's formula), relaxations, force constants and T-matrix", "steps": ["The defect's spin and starting structure were taken from a separate search of ours in VASP, among several structures. By that search's energies in r²SCAN, set against HSE06's band edges, this is its stable charge for Fermi levels from 2.12 to 3.21 eV above the valence-band top, in a gap of 3.21 eV.", "It was relaxed in r²SCAN in supercells of 72 and 192 sites, and from r²SCAN's structure in HSE06 and in PBEsol in 72, each at that method's own lattice constants, in a uniform background charge, with its spin held. Since one k-point can distort a defect in the small supercell, r²SCAN relaxed it there with 3 symmetric ones, and the force that one alone then leaves was taken out of the other two methods' relaxations. Its distances and stretching constants are given for the large supercell in r²SCAN, and for the small one in the other two. ", "In each of those, force constants were calculated for the guest and its first neighbours, and for any far-moved or spin-bearing atoms and their neighbours, by moves of ±0.02 Å, with symmetry used for equivalent atoms. In r²SCAN's small supercell that was done for the nearest 18 atoms, out to about the second neighbours, and every method takes the outer ones' part from there. HSE06 and PBEsol take the change from the small supercell to the large one from r²SCAN. Further out, to about 9 Å, the change in the force constants comes from the defect's strain and the pure crystal's third-order constants.", "Each phonon's rate of scattering is the T-matrix's, which holds to all orders for one defect in an endless crystal (after Mingo and others, 2010). It's averaged over the defect's orientations, multiplied by the concentration, and added to the phonon's other rates. A rate that is given for a frequency is a weighted mean over the phonons within about 12% of it, each scaled to it as the fourth power (or within about 20% and as the square, for the pure crystal's). So near a sharp resonance it can be far from the rate at that very frequency. Mass and bonds interfere, so their separate parts don't add up to the whole. A resonance here is a frequency at which one scattering channel's phase shift rises through an odd multiple of π/2, where that channel scatters as strongly as it can. It may be sharp or very broad, and is counted only if the shift goes on by at least 0.1π before it falls back. The shifts are found with the crystal's spectrum smoothed over about 0.2% of its highest frequency, so a resonance that needs a sharper feature of that spectrum, such as a flat band's edge, isn't counted. In 200 tests on coarser grids of frequencies and wavevectors, 96% gave the same result within 3%. In the others the lowest resonance moved by up to 60%, or was found on only one grid.", "The pure crystal was relaxed in each method, at 0 K and with no thermal expansion. HSE06's was relaxed in r²SCAN with the hybrid's change in the forces and stress added, as found in a supercell of 72 atoms.", "Its harmonic force constants come from moving each atom by ±0.02 Å, in r²SCAN in a supercell of 192 atoms. HSE06's and PBEsol's are those, plus the method's own difference from r²SCAN in 72 atoms. Each supercell has one k-point, away from Γ, and a cutoff of 420 eV. The dipoles' long-range part has VASP's Born charges in PBEsol, and the electronic permittivity in r²SCAN from our DFT code. It's multiplied by 1.05 in HSE06 and 0.91 in PBEsol, as fitted to their distant force constants.", "Its third- and fourth-order constants were fitted to the forces in small, randomly shaken supercells, in r²SCAN and in PBEsol. HSE06 has no fit of its own. It takes r²SCAN's, with the third order multiplied by 0.99, the ratio of the two methods' cubic forces in one shaken supercell.", "The conductivity is the lattice's alone, with three-phonon, four-phonon and natural isotope scattering, and is a mean over directions unless one is named. Relaxation times were summed over a mesh of 10,935 wavevectors, except in the three lowest branches, which our own script summed over 6,000 distinct ones that crowd towards Γ. There the three- and four-phonon rates are interpolated, with the three-phonon ones near Γ calculated on meshes two and four times as fine. For longer waves than were calculated, both are taken to fall as the square of the frequency. What the full solution of the Boltzmann equation adds to the relaxation times' result was taken from a mesh of 2,025 wavevectors, and the tunnelling between branches was added."], "known_error": "This method missed our pass mark against measurements at 300 K. For 11 impurities that give few free carriers, r²SCAN's added thermal resistivity is typically off by a factor of 1.6, either way, where the mark was 1.5. The worst three are off by 2.5 to 3, and the conductivity itself typically by 22%. Of 21 pairs of their samples that differ clearly, 15 are in the right order. A twelfth impurity gave no result. It's much worse for dopants that give free carriers. For five in Si, 3C-SiC and GaN, the measured added resistivity is typically four times r²SCAN's, and can be far more, probably because the carriers' own scattering is left out. So these values aren't those of a crystal with that many free carriers. The change in the force constants is cut off beyond the nearest atoms, in every method alike. Against r²SCAN's own forces for a frozen sound wave, on ten dopants, that put the bonds' part of the scattering off by about 10% in the middle of the acoustic band, and by a typical factor of 1.5 (2.7 at worst) at the lowest frequencies tested, either way. Against published calculations of 12 defects, r²SCAN's added resistivity is within 40% for nine. For three shallow dopants it's about two to four times smaller than theirs, which we haven't explained."}, "results": {"r²SCAN": {"mean_conductivity_at_300_K_without_free_carriers_W_per_m_K": {"pure": 236, "1e17 per cm³": 236, "1e18 per cm³": 233, "1e19 per cm³": 212, "1e20 per cm³": 129, "1e21 per cm³": 44.7}, "defects_per_cm3_that_lower_it_by": {"a tenth": 9.5e+18, "half": 1.3e+20}, "with_1e20_defects_per_cm3": {"fall_at_300_K_percent": 46, "added_thermal_resistivity_at_300_K_m_K_per_kW": 3.5, "conductivity_at_300_K_with_part_of_the_scattering_W_per_m_K": {"the change of mass alone": 224, "the change of the bonds alone": 121}, "other_conductivities_W_per_m_K": {"across c, at 300 K": {"pure": 234, "with_defects": 122}, "along c, at 300 K": {"pure": 241, "with_defects": 141}, "at 200 K": {"pure": 388, "with_defects": 177}, "at 400 K": {"pure": 169, "with_defects": 103}, "at 600 K": {"pure": 106, "with_defects": 73.5}, "with boundaries that limit free paths to 20 nm, at 300 K": {"pure": 21.3, "with_defects": 17.9}, "with boundaries that limit free paths to 100 nm, at 300 K": {"pure": 61.5, "with_defects": 42.2}, "with boundaries that limit free paths to 1000 nm, at 300 K": {"pure": 147, "with_defects": 80.2}}, "below_which_half_of_the_heat_is_carried_by_relaxation_times_at_300_K": {"frequency_THz": {"pure": 3.5}, "free_path_nm": {"pure": 350}}, "mean_scattering_rates_of_phonons_at_300_K_per_ns": {"1 THz": {"by_their_mass_alone": 0.0011}, "1.5 THz": {"by_their_mass_alone": 0.0059, "in_the_pure_crystal": 2.2}, "2 THz": {"by_their_mass_alone": 0.019, "in_the_pure_crystal": 3.9}, "3 THz": {"by_their_mass_alone": 0.12, "in_the_pure_crystal": 12}, "4 THz": {"by_their_mass_alone": 0.58, "in_the_pure_crystal": 30}, "6 THz": {"by_their_mass_alone": 3.9}}}, "lowest_resonance": "none up to 8 THz, below which over 90% of the pure crystal's heat is carried", "the_guest's_neighbours": [{"to": "1 N", "distance_Å": 2.0, "stretching_constant_eV_per_Å2": 4.8}, {"to": "2 N", "distance_Å": 2.01, "stretching_constant_eV_per_Å2": 6.2}, {"to": "1 N", "distance_Å": 2.02, "stretching_constant_eV_per_Å2": 5.6}], "Ga's_neighbours_in_the_pure_crystal": [{"to": "4 N", "distance_Å": 1.95, "stretching_constant_eV_per_Å2": 8.2}], "principal_stiffnesses_against_moving_that_atom_alone_eV_per_Å2": {"Ni": [10.6, 11.4, 11.7], "Ga in the pure crystal": [18.7, 19.2, 19.2]}}, "HSE06": {"mean_conductivity_at_300_K_without_free_carriers_W_per_m_K": {"pure": 234, "1e17 per cm³": 234, "1e18 per cm³": 231, "1e19 per cm³": 208, "1e20 per cm³": 127, "1e21 per cm³": 43.9}, "defects_per_cm3_that_lower_it_by": {"a tenth": 8.7e+18, "half": 1.2e+20}, "with_1e20_defects_per_cm3": {"fall_at_300_K_percent": 46, "added_thermal_resistivity_at_300_K_m_K_per_kW": 3.6, "conductivity_at_300_K_with_part_of_the_scattering_W_per_m_K": {"the change of mass alone": 223, "the change of the bonds alone": 119}, "other_conductivities_W_per_m_K": {"across c, at 300 K": {"pure": 235, "with_defects": 122}, "along c, at 300 K": {"pure": 234, "with_defects": 137}, "at 200 K": {"pure": 390, "with_defects": 173}, "at 400 K": {"pure": 167, "with_defects": 101}, "at 600 K": {"pure": 104, "with_defects": 72.3}, "with boundaries that limit free paths to 20 nm, at 300 K": {"pure": 21.5, "with_defects": 18.2}, "with boundaries that limit free paths to 100 nm, at 300 K": {"pure": 60.9, "with_defects": 42.7}, "with boundaries that limit free paths to 1000 nm, at 300 K": {"pure": 144, "with_defects": 79.2}}, "below_which_half_of_the_heat_is_carried_by_relaxation_times_at_300_K": {"frequency_THz": {"pure": 3.4}, "free_path_nm": {"pure": 370}}, "mean_scattering_rates_of_phonons_at_300_K_per_ns": {"1 THz": {"by_their_mass_alone": 0.0011, "in_the_pure_crystal": 1.2}, "1.5 THz": {"by_their_mass_alone": 0.0056, "in_the_pure_crystal": 2.1}, "2 THz": {"by_their_mass_alone": 0.018, "in_the_pure_crystal": 3.9}, "3 THz": {"by_their_mass_alone": 0.11, "in_the_pure_crystal": 12}, "4 THz": {"by_their_mass_alone": 0.52, "in_the_pure_crystal": 30}, "6 THz": {"by_their_mass_alone": 3.9, "in_the_pure_crystal": 29}}}, "lowest_resonance": "none up to 8 THz, below which over 90% of the pure crystal's heat is carried", "the_guest's_neighbours": [{"to": "2 N", "distance_Å": 2.0, "stretching_constant_eV_per_Å2": 6.4}, {"to": "1 N", "distance_Å": 2.02, "stretching_constant_eV_per_Å2": 4.4}, {"to": "1 N", "distance_Å": 2.02, "stretching_constant_eV_per_Å2": 5.8}], "Ga's_neighbours_in_the_pure_crystal": [{"to": "3 N", "distance_Å": 1.94, "stretching_constant_eV_per_Å2": 8.1}, {"to": "1 N", "distance_Å": 1.95, "stretching_constant_eV_per_Å2": 7.6}], "principal_stiffnesses_against_moving_that_atom_alone_eV_per_Å2": {"Ni": [10.6, 12.4, 12.5], "Ga in the pure crystal": [18.4, 19.4, 19.4]}}}, "structure": {"host": {"cell_in_Å": {"r²SCAN": {"a": 3.189, "c": 5.193}, "HSE06": {"a": 3.184, "c": 5.18}, "PBEsol": {"a": 3.181, "c": 5.182}}, "sites_in_r²SCAN": [["Ga", "2b", 0.3333, 0.6667, 0.0], ["N", "2b", 0.3333, 0.6667, 0.3768]], "starting_structure": "a calculated one from the Materials Project"}, "the_guest's_place_in_r²SCAN_as_fractions_of_the_cell": [0.344, 0.656, 0.995], "nearby_atoms_in_r²SCAN_in_Å_from_the_guest_with_x_along_a_and_y_in_the_plane_of_a_and_b": [["Ni", 0.0, 0.0, 0.0], ["N", 1.64, -0.95, -0.65], ["N", -0.07, 1.91, -0.61], ["N", -1.69, -0.9, -0.61], ["N", -0.06, 0.03, 2.02], ["Ga", 1.56, -0.9, -2.56], ["Ga", 1.52, -0.88, 2.6], ["Ga", 1.56, -2.73, 0.02], ["Ga", 3.14, 0.02, 0.02], ["Ga", -0.05, 1.86, -2.54], ["Ga", -1.64, -0.89, -2.54], ["Ga", 1.52, 2.77, 0.02], ["Ga", -1.64, -2.71, 0.02], ["Ga", -0.06, 1.85, 2.61], ["Ga", -1.63, -0.88, 2.61], ["N", -0.04, 0.02, -3.21], ["Ga", -1.64, 2.78, 0.03], ["Ga", -3.22, 0.03, 0.03]]}, "notes": {"on all the methods": ["These values are for this defect alone, spread at random, with no clusters or precipitates. The higher concentrations may be far more than the crystal can dissolve.", "A charged defect comes with free carriers or with other defects that balance its charge, and their own scattering is left out, as is any heat that carriers conduct. For a shallow dopant, the free carriers can scatter more than the dopant does.", "The charge's pull on the ions is included only within the supercell. In 16 tests in r²SCAN, carrying it on to 11 Å by Coulomb's law typically raised the added resistivity by about 10% (from −4 to +21%), so it's probably a little low here, unless other charges screen that pull. The rates at the lowest frequencies typically rose by half, and at most nearly threefold, while some others fell. In 56 more tests it moved the lowest resonance by over 10% in about a tenth, and at most by a factor of two.", "Scattering by the defect's spin, or by its hopping between equivalent distortions, is left out.", "Spin–orbit coupling is left out.", "In r²SCAN, the added resistivity at 1e20 per cm³ changes by 1.4% without the finest mesh of wavevectors, by relaxation times, and by 5.4% if the second neighbours' own force constants come from the strain alone.", "In the small supercell, one k-point leaves a force of up to 0.17 eV/Å in r²SCAN on the structure that was relaxed with several. So the defect feels its periodic images strongly there, and the other methods' differences from r²SCAN are less sure.", "The pure crystal's own force constants and scattering rates were calculated once beforehand, in 599 core-hours, which the runs below leave out.", "VASP prints its BRMIX warning once in a charged cell's first, rough run, since that starts from neutral atoms' density. That one is harmless."], "on r²SCAN": ["Left free, it lost some of the symmetry of r²SCAN's structure in the small supercell, but gained only 2 meV by that. The single k-point lacks that symmetry too and is the likely cause, so it was relaxed again with the symmetry held, and that is the structure used."]}, "run_times": ["r²SCAN relaxation in VASP, 6 runs (72 to 192 atoms): 1,401 to 12,253 s each on 32 vCPUs (AMD EPYC, Intel Xeon).", "r²SCAN relaxation in VASP (72 atoms): 1,658 s on 16 vCPUs (Intel Xeon).", "r²SCAN force constants in VASP, 18 runs (72 atoms): 1,248 to 8,364 s each on 16 vCPUs (AMD EPYC, Intel Xeon).", "the change in the force constants, and the supercell's stability, 6 runs: 1 to 3 s each on 4 vCPUs (AMD EPYC, Intel Xeon).", "r²SCAN force constants in VASP, 4 runs (192 atoms): 10,722 to 14,302 s each on 32 vCPUs (AMD EPYC, Intel Xeon).", "the T-matrix, and the Boltzmann equation in phono3py, 3 runs: 189 to 314 s each on 16 vCPUs (AMD EPYC, Intel Xeon).", "the scattering's phase shifts, for any resonances, 3 runs: 65 to 72 s each on 16 vCPUs (AMD EPYC, Intel Xeon).", "HSE06 relaxation in VASP, 2 runs (72 atoms): 7,044 to 9,584 s each on 32 vCPUs (AMD EPYC).", "HSE06 single point, with the orbitals' phases, in VASP (72 atoms): 7,192 s on 32 vCPUs (Intel Xeon).", "HSE06 force constants in VASP, 5 runs (72 atoms): 17,167 to 29,404 s each on 32 vCPUs (AMD EPYC, Intel Xeon).", "PBEsol relaxation in VASP, 2 runs (72 atoms): 372 to 490 s each on 16 vCPUs (Intel Xeon).", "PBEsol force constants in VASP, 2 runs (72 atoms): 1,152 to 3,019 s each on 16 vCPUs (AMD EPYC, Intel Xeon)."]}